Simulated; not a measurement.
{"formula": "CaLa2RuO6", "space_group": "P2_1/c", "property": "a calculation that gave no result", "of": {"calculation": "magnetocrystalline anisotropy", "settings": {"functional": "r2SCAN", "self-consistent": false}}, "method": {"name": "magnetocrystalline anisotropy, for the crystal as relaxed in r²SCAN", "program": "dft"}, "notes": ["The remaining notes are on the crystal's structure and ground state.", "r²SCAN can choose the wrong magnetic order, or give one to a crystal that really has none."], "caution": "The crystal's structure or ground state is in some doubt; see the notes after the results.", "structure": {"cell": {"a": 5.694, "b": 5.899, "c": 9.863, "beta": 124.31}, "sites": [["Ca", "2a", 0, 0, 0], ["La", "4e", 0.2669, 0.0605, 0.7516], ["Ru", "2d", 0.5, 0, 0.5], ["O", "4e", 0.1579, 0.0364, 0.2677], ["O", "4e", 0.2638, 0.6811, 0.0503], ["O", "4e", 0.3821, 0.2137, 0.0628]], "relaxed_in": "r²SCAN", "starting_structure": "a calculated one from the Alexandria database"}, "ground_state": {"method": "r²SCAN", "program": "dft", "energy_above_hull_meV_per_atom": 8, "magnetic_order": "ferromagnetic"}, "notes_on_the_results": {"notes": ["The anisotropy is not settled, since second variation couldn't be solved, and self-consistent runs alone aren't made for an order of so low a symmetry. The finest k-mesh has 60 points, with a smearing of 0.05 eV.", "The remaining notes are on the crystal's structure and ground state.", "Without a U, the gap in r²SCAN of a compound with moments on an open d shell can be several times too narrow.", "The ground state leaves out spin–orbit coupling, which is strong on Ru, and can change or remove the moments, and with them the order and any gap."]}, "run_times": {"this_calculation": ["r²SCAN single point with force-theorem magnetic anisotropy, stopped by an error (20 atoms, 60 k-points, spin-polarised): 47 s on 16 vCPUs (AMD EPYC).", "r²SCAN single point (20 atoms, 60 k-points, spin-polarised): 26 s on 16 vCPUs (AMD EPYC).", "pymatgen, Ewald sums of magnetic dipoles: 1 s on 4 vCPUs (AMD EPYC).", "Together these used 20 vCPU-minutes."]}}